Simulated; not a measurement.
{"formula": "BaF2", "space_group": "P-62m", "property": "relaxed structure and formation energy", "method": {"name": "r²SCAN", "program": "dft", "known_error": "On oxides and halides in our tests, it missed measured formation enthalpies by 0.07 eV per atom and volumes by 1% on average. Its competing phases and elements may have used any of our builds. Put on one zero, their energies agreed within 0.13 meV per atom in nine of ten, but about one magnetic run in fifty ended in another state."}, "notes": ["A learned potential took the relaxation's first steps, and DFT finished it. No distortion of lower symmetry was looked for, except any that an order of spins or orbitals brings, so the crystal may be unstable against one.", "The hull is built from a list of measured and predicted phases of these elements, in the same method. Most of those were relaxed by a learned potential and then loosely by DFT, which in a few left the potential's cell as it was.", "A label such as Ba1 counts that element's sites, in the structure's order.", "The formation energy is relative to bcc Ba and F₂ molecules.", "The gap of a halide in r²SCAN is typically 25 to 35% too narrow, by our tests."], "structure": {"cell": {"a": 6.813, "c": 3.976}, "sites": [["Ba", "1a", 0, 0, 0], ["Ba", "2d", "1/3", "2/3", 0.5], ["F", "3f", 0.4145, 0, 0], ["F", "3g", 0.7434, 0, 0.5]], "relaxed_in": "r²SCAN", "before_relaxation": {"source": "a calculated one from the Open Quantum Materials Database", "space_group": "P-62m", "cell": {"a": 6.743, "c": 3.907}, "sites": [["Ba", "1a", 0, 0, 0], ["Ba", "2d", "1/3", "2/3", 0.5], ["F", "3f", 0.4131, 0, 0], ["F", "3g", 0.7431, 0, 0.5]]}}, "values": {"formation_energy_eV_per_atom": -4.16, "energy_above_hull_meV_per_atom": 24, "cohesive_energy_eV_per_atom": 5.42, "band_gap_eV": 7.08, "gap_is_direct": true, "least_direct_gap_eV": 7.08, "density_g_per_cm3": 5.46, "volume_Å3_per_atom": 17.76, "magnetic_order": "none", "dimensions_of_bonding": 3, "is_polar": false, "nearest_neighbours_Å": {"Ba–F": 2.57}, "neighbours": {"Ba1": "9 F (6 at 2.65 and 3 at 2.82 Å) [BaF₉ tricapped trigonal prism]", "Ba2": "9 F (3 at 2.57 and 6 at 2.86 Å) [BaF₉ tricapped trigonal prism]", "F1": "5 Ba (1 at 2.82 and 4 at 2.86 Å)", "F2": "4 Ba (2 at 2.57 and 2 at 2.65 Å)"}, "shortest_distances_of_other_pairs_Å": {"Ba–Ba": 3.93}, "lowest_mixture_of_other_formulas": [{"formula": "Ba2F5", "space_group": "Ibam", "share_of_atoms": 0.933, "formation_energy_eV_per_atom": -3.574, "structure_is_from": "Alexandria"}, {"formula": "Ba", "share_of_atoms": 0.067}], "energy_above_that_mixture_meV_per_atom": -825}, "measured": ["Measured on BaF2 (Fm-3m): band gap 10.5 eV.", "Measured on BaF2 (Fm-3m): band gap 10.59 eV.", "Measured on BaF2 (Fm-3m): band gap 10.6 eV.", "Measured on BaF2 (Fm-3m): cohesive energy 5.31 eV per atom (heats of formation).", "Measured on BaF2 (Fm-3m): cohesive energy 366.7 kcal/mol.", "Measured on BaF2 (fluorite, Fm-3m): cohesive energy 5.29 eV per atom.", "Measured on BaF2 (fluorite, Fm-3m): density 4.89 g/cm³ (single crystal).", "Measured on BaF2 (Fm-3m): density 4.89 g/cm³ (printed as specific gravity).", "Measured on BaF2 (Fm-3m): formation enthalpy -1207.1 kJ/mol (298 K).", "Measured on BaF2 (Fm-3m): formation enthalpy -1209 kJ/mol (298 K).", "Measured on BaF2 (Fm-3m): formation enthalpy -287 kcal/mol (298 K).", "Measured on BaF2 (Fm-3m): smallest direct gap 11.0 eV (far-UV reflectance).", "Measured on BaF2 (Fm-3m): volume 19.86 Å³/atom (diffraction)."], "notes_on_the_results": {"notes": ["Through its 9 F, Ba1 shares faces with 2 Ba, and edges with 12 Ba. Through its 9 F, Ba2 shares faces with 5 Ba, edges with 6 Ba, and corners with 6 Ba.", "The crystal lies 24 meV per atom above another structure of this formula, a measured one (COD 9009004) in space group Fm-3m. That structure has a formation energy of −4.183 eV per atom and 19.8 Å³ per atom, and is listed with 3 atoms in its primitive cell. On its own mesh of k-points, that structure's gap is 7.4 eV in r²SCAN.", "No moments survive from a start with parallel spins.", "The band gap is direct, at Γ."]}, "run_times": {"relaxation_and_ground_state": ["The learned potential PET-MAD, first guess at the structure, which DFT may not use (9 atoms): 12 s on 4 vCPUs (AMD EPYC).", "r²SCAN single point, 2 runs (9 atoms): 13 s (96 k-points, spin-polarised) and 15 s (360 k-points) on 4 vCPUs (AMD EPYC).", "r²SCAN relaxation (9 atoms, 96 k-points, 4 steps): 11 s on 4 vCPUs (AMD EPYC).", "r²SCAN single point with band energies, 2 runs (9 atoms, 96 k-points): 8 s (bands at 12 k-points) and 16 s (bands at 54 k-points) on 4 vCPUs (AMD EPYC).", "Together these used 5.0 vCPU-minutes."]}}